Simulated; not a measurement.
{"formula": "Hf2GaN", "space_group": "P6_3/mmc", "property": "electric field gradients and quadrupole couplings", "method": {"name": "r²SCAN", "program": "dft", "known_error": "In our tests on 74 crystals, 83 quadrupole couplings of various elements lay typically 10% from the measured ones, and within 25% four times in five, though small ones can be far off."}, "notes": ["The gradients are for atoms at rest. Vzz is the tensor's principal value of largest size. A coupling is the size of eQVzz/h, for the isotope's tabulated quadrupole moment Q (Stone, IAEA, INDC(NDS)-0833, 2021).", "Spin–orbit coupling is left out, which can move the gradients at and beside Hf. In our tests it moved some heavy elements' by next to nothing, and Bi's in Bi₂Se₃ by over half."], "caution": "Some of these results are doubtful; see the notes after them.", "structure": {"cell": {"a": 3.205, "c": 13.829}, "sites": [["Hf", "4f", "1/3", "2/3", 0.5914], ["Ga", "2c", "1/3", "2/3", 0.25], ["N", "2a", 0, 0, 0]], "relaxed_in": "r²SCAN", "starting_structure": "a calculated one, made by putting other elements into a structure from the Materials Project or the Crystallography Open Database and relaxing it with the learned potential PET-OMat"}, "values": {"sites": {"Hf": {"Vzz_1e21_V_per_m2": 5.64, "asymmetry": 0.0, "isotope": "177Hf", "quadrupole_coupling_size_MHz": 459, "highest_NQR_line_MHz": 98.4}, "Ga": {"Vzz_1e21_V_per_m2": -14.7, "asymmetry": 0.0, "Vzz_axis": "along c", "isotope": "69Ga", "quadrupole_coupling_size_MHz": 61.0, "highest_NQR_line_MHz": 30.5}, "N": {"Vzz_1e21_V_per_m2": -0.19, "asymmetry": 0.0, "isotope": "14N", "quadrupole_coupling_size_MHz": 0.093, "highest_NQR_line_MHz": 0.07}}}, "ground_state": {"method": "r²SCAN", "program": "dft", "energy_above_hull_meV_per_atom": 46, "magnetic_order": "none"}, "notes_on_the_results": {"notes": ["By Löwdin's projections, Ga's p orbital along the axis of Vzz holds 1.05 electrons, and the two across it 0.65 each on average. These counts move charge from anions to cations, so they compare only between sites with like neighbours, and to about 0.03 electron. In our tests such counts followed large changes of a gradient, but not always those of about 10%.", "At Hf and N, a coarser mesh of k-points may change the gradient by up to a quarter, or by 0.04 × 10²¹ V/m² where it is small."]}, "run_times": {"this_property": ["r²SCAN single point with electric field gradients (8 atoms, 3,750 k-points): 13 s on 16 vCPUs (AMD EPYC).", "r²SCAN single point with electric field gradients (8 atoms, 2,000 k-points): 19 s on 4 vCPUs (AMD EPYC).", "r²SCAN single point (8 atoms, 900 k-points): 18 s on 4 vCPUs (AMD EPYC).", "Together these used 5.9 vCPU-minutes."]}}